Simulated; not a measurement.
{"material": "P6₃/mmc Hf₂S(0001) on P6₃/mmc Ta₂AlC(0001)", "family": "joints between two conductors", "design": {"substrate": "Ta2AlC", "film": "Hf2S", "fit": 1}, "method": "One abrupt interface between two stoichiometric slabs in vacuum, at 0 K, with the film strained to the substrate. Each crystal was relaxed beforehand in r²SCAN+rVV10 in VASP. The learned potential PET-MAD ranked its faces and endings, and with D3 chose the arrangement, and but for a ferromagnet set the film's thinning and inner displacements and each slab's far face, which DFT holds as they are. r²SCAN+rVV10 in our DFT code (PAW, 480 eV, dipole correction) relaxed up to 6 Å on each side of the interface, and the same atoms of each slab alone, for up to three pairs of endings. The values are those of the pair with the highest work of separation less what its two cuts cost in the potential.", "check_against_measurements": {"summary": "The works were compared with published values for 30 pairs. The 6 pairs of solid elements, whose values rest on estimated surface energies, were 0.27 J/m² off (root mean square), but the 24 of a metal on a carbide, nitride or boride, mostly measured as liquid drops and then raised by 28% (the median by which the solid metals' calculated surface energies exceed their liquids' measured surface tensions), were 1.3 J/m² too high on average, and their differences hardly beat predicting none (1.15 against 1.26 J/m²). The work functions of 41 faces, nearly all of elements, were 0.31 eV off, and 0.11 eV too low on average. Works between other compounds, and the distance, are unchecked. About a fifth of the library was added after this comparison: most of its magnets, ordered alloys and semimetals, every crystal of over 24 atoms, and those with Pr, Nd or a noble gas.", "properties": {"work of separation": {"bar": "missed, with an error in a change of 1.18 J/m², against a bar of 0.45 and 1.44 for predicting no change", "least_change_taken_as_resolved": "1.45 J/m²"}, "contact potential": {"bar": "missed, with an error in a change of 0.41 eV, against a bar of 0.30 and 0.82 for predicting no change", "least_change_taken_as_resolved": "0.45 eV"}}}, "known_limit": "Where a line on other endings gives only their values, their warnings weren't printed. Such an ending may have a field, charge in its bands, next to no gap or rearranged atoms, as about half of those in a test of junctions did.", "warnings": ["Nothing tests whether the two crystals would react, or whether this interface could be grown. Other faces, endings or oxygen contents can give very different values."], "substrate": {"formula": "Ta2AlC", "space_group": "P6_3/mmc", "lattice_lengths_A": [3.068, 3.068, 13.912], "face": "(0001)", "cells_in_the_ending": 1, "outer_planes_before_relaxing": "Ta, C at 1.3 Å, Ta at 2.5 Å", "bare_work_function_eV": 5.15}, "film": {"formula": "Hf2S", "space_group": "P6_3/mmc", "lattice_lengths_A": [3.366, 3.366, 11.71], "face": "(0001)", "cells_in_the_ending": 1, "outer_planes_before_relaxing": "Hf, Hf at 2.3 Å", "bare_work_function_eV": 4.36}, "fit": "7 cells of Hf₂S(0001) on 9 of Ta₂AlC(0001), with [41-50] along [11-20], in 73.4 Å² and 114 atoms; the film is strained by +3.4% and +3.4% in the plane and −2.4% along its normal", "values": {"work_of_separation_J_per_m2": 4.47, "shortest_distance_across_A": 2.72, "contact_potential_eV": -0.79}, "standard_errors": {}, "definitions": {"work_of_separation_J_per_m2": "The energy to part the interface into two relaxed slabs, with the film still strained.", "shortest_distance_across_A": "The shortest distance between an atom of the substrate and one of the film.", "contact_potential_eV": "The film's work function less the substrate's, on the bare faces that join."}, "search": ["the learned potential PET-MAD, with D3's dispersion, relaxed 64 placings of 4 pairs of endings, and has a work of separation of 4.64 J/m² for this one", "Ta₂AlC ends, before relaxing and in one cell of its face, in Ta, C at 1.3 Å, Ta at 2.5 Å", "Hf₂S ends, before relaxing and in one cell of its face, in Hf, Hf at 2.3 Å"], "other_endings": ["in the same DFT with Ta₂AlC ending in Al, Ta at 2.2 Å, which ranks 0.56 J/m² behind: contact potential +0.07 eV and work of separation 3.92 J/m²"], "bonding": "shortest distance across 2.72 Å (Hf–Ta, the film's atom first); contacts within 1.17 times their covalent radii and 0.7 Å of both atoms' shortest: Hf–Ta 25.9 per nm² at 2.72–3.55 Å", "structure": {"cell_A": [[9.204, 0.0, 0.0], [-4.602, 7.97, 0.0], [0.0, 0.0, 38.4]], "symbols": "Al Ta C Ta Al Ta C Ta Al Ta C Ta Al Ta C Ta Al Ta C Ta Al Ta C Ta Al Ta C Ta Al Ta C Ta Al Ta C Ta Al Ta C Ta Al Ta C Ta Al Ta C Ta Al Ta C Ta Al Ta C Ta Al Ta C Ta Al Ta C Ta Al Ta C Ta Al Ta C Ta S Hf Hf S Hf Hf S Hf Hf S Hf Hf S Hf Hf S Hf Hf S Hf Hf S Hf Hf S Hf Hf S Hf Hf S Hf Hf S Hf Hf S Hf Hf S Hf Hf", "substrate_atoms": 72, "positions_from_the_learned_potential_A": [[0.0, 1.77, 7.26], [1.53, 0.89, 9.49], [-4.6, 7.97, 10.74], [-0.0, 1.77, 12.01], [1.53, 0.89, 14.22], [-0.0, 1.76, 16.41], [4.58, 7.96, 17.69], [1.46, 0.86, 18.98], [-1.53, 4.42, 7.26], [-0.0, 3.54, 9.49], [-1.53, 2.66, 10.74], [-1.53, 4.43, 12.01], [-0.0, 3.54, 14.22], [-1.54, 4.44, 16.41], [7.65, 2.66, 17.68], [-0.0, 3.55, 18.78], [-3.07, 7.08, 7.26], [-1.54, 6.2, 9.49], [-3.07, 5.31, 10.74], [-3.07, 7.08, 12.01], [-1.53, 6.2, 14.22], [-3.07, 7.09, 16.44], [-3.05, 5.33, 17.69], [-1.47, 6.21, 18.94], [3.07, 1.77, 7.26], [4.6, 0.89, 9.49], [-1.53, 7.97, 10.74], [3.07, 1.77, 12.01], [4.6, 0.89, 14.22], [3.08, 1.76, 16.46], [3.06, 0.01, 17.74], [4.61, 0.88, 19.0], [1.53, 4.42, 7.26], [3.07, 3.54, 9.49], [1.53, 2.66, 10.74], [1.53, 4.43, 12.01], [3.07, 3.54, 14.22], [1.55, 4.43, 16.41], [1.54, 2.63, 17.67], [3.04, 3.48, 18.95], [0.0, 7.08, 7.26], [1.53, 6.2, 9.49], [0.0, 5.31, 10.74], [-0.0, 7.08, 12.01], [1.53, 6.2, 14.22], [0.01, 7.1, 16.45], [0.03, 5.34, 17.67], [1.6, 6.14, 18.96], [6.14, 1.77, 7.26], [7.67, 0.89, 9.49], [1.53, 7.97, 10.74], [6.14, 1.77, 12.01], [7.67, 0.89, 14.22], [6.13, 1.77, 16.46], [1.54, 7.95, 17.75], [7.65, 0.93, 18.96], [4.6, 4.42, 7.26], [6.13, 3.54, 9.49], [4.6, 2.66, 10.74], [4.6, 4.43, 12.01], [6.14, 3.54, 14.22], [4.61, 4.42, 16.45], [4.62, 2.66, 17.75], [6.15, 3.62, 18.99], [3.07, 7.08, 7.26], [4.6, 6.2, 9.49], [3.07, 5.31, 10.74], [3.07, 7.08, 12.01], [4.6, 6.2, 14.22], [3.07, 7.08, 16.45], [3.09, 5.28, 17.69], [4.61, 6.19, 18.98], [2.67, 6.48, 31.14], [3.33, 4.59, 29.67], [1.36, 4.97, 27.28], [2.66, 6.47, 25.58], [1.41, 4.96, 23.8], [3.67, 4.59, 21.53], [-0.61, 5.34, 31.14], [0.05, 3.45, 29.67], [-1.93, 3.83, 27.28], [-0.6, 5.34, 25.54], [-1.94, 3.87, 23.81], [0.06, 3.39, 21.47], [2.02, 3.07, 31.14], [2.68, 1.17, 29.67], [0.7, 1.55, 27.28], [2.0, 3.07, 25.54], [0.68, 1.51, 23.81], [2.84, 1.32, 21.5], [5.3, 4.21, 31.14], [5.96, 2.31, 29.67], [3.99, 2.69, 27.28], [5.33, 4.2, 25.58], [4.01, 2.68, 23.92], [5.99, 2.13, 21.49], [7.93, 1.93, 31.14], [8.59, 0.03, 29.67], [6.62, 0.41, 27.28], [7.94, 1.95, 25.54], [6.59, 0.4, 23.91], [3.8, 7.76, 21.53], [-3.24, 7.62, 31.14], [-2.58, 5.73, 29.67], [4.65, 6.11, 27.28], [-3.25, 7.64, 25.58], [4.65, 6.11, 23.94], [-2.74, 6.01, 21.53], [4.65, 0.79, 31.14], [0.7, 6.86, 29.67], [-1.27, 7.24, 27.28], [4.65, 0.79, 25.6], [-1.28, 7.27, 23.91], [0.48, 6.96, 21.49]], "relaxed_positions_A": [[0.0, 1.77, 7.26], [1.53, 0.89, 9.49], [-4.6, 7.97, 10.74], [0.0, 1.77, 12.01], [1.53, 0.89, 14.22], [-0.02, 1.76, 16.43], [4.57, 7.97, 17.71], [1.47, 0.85, 18.98], [-1.53, 4.42, 7.26], [-0.0, 3.54, 9.49], [-1.53, 2.66, 10.74], [-1.53, 4.43, 12.01], [0.0, 3.54, 14.22], [-1.54, 4.44, 16.44], [7.65, 2.67, 17.7], [0.0, 3.55, 18.84], [-3.07, 7.08, 7.26], [-1.54, 6.2, 9.49], [-3.07, 5.31, 10.74], [-3.07, 7.08, 12.01], [-1.53, 6.2, 14.22], [-3.08, 7.1, 16.47], [-3.06, 5.34, 17.71], [-1.47, 6.22, 18.96], [3.07, 1.77, 7.26], [4.6, 0.89, 9.49], [-1.53, 7.97, 10.74], [3.07, 1.77, 12.01], [4.6, 0.89, 14.22], [3.07, 1.77, 16.47], [3.06, 0.02, 17.75], [4.61, 0.88, 19.03], [1.53, 4.42, 7.26], [3.07, 3.54, 9.49], [1.53, 2.66, 10.74], [1.53, 4.43, 12.01], [3.07, 3.54, 14.22], [1.54, 4.43, 16.43], [1.52, 2.63, 17.7], [3.05, 3.47, 18.96], [0.0, 7.08, 7.26], [1.53, 6.2, 9.49], [0.0, 5.31, 10.74], [0.0, 7.08, 12.01], [1.53, 6.2, 14.22], [-0.01, 7.1, 16.47], [0.02, 5.32, 17.7], [1.61, 6.15, 18.98], [6.14, 1.77, 7.26], [7.67, 0.89, 9.49], [1.53, 7.97, 10.74], [6.14, 1.77, 12.01], [7.67, 0.89, 14.22], [6.12, 1.77, 16.47], [1.53, 7.95, 17.75], [7.64, 0.93, 18.97], [4.6, 4.42, 7.26], [6.13, 3.54, 9.49], [4.6, 2.66, 10.74], [4.6, 4.43, 12.01], [6.14, 3.54, 14.22], [4.6, 4.43, 16.47], [4.62, 2.66, 17.76], [6.15, 3.62, 18.99], [3.07, 7.08, 7.26], [4.6, 6.2, 9.49], [3.07, 5.31, 10.74], [3.07, 7.08, 12.01], [4.6, 6.2, 14.22], [3.05, 7.09, 16.46], [3.09, 5.28, 17.71], [4.61, 6.19, 19.01], [2.66, 6.5, 31.2], [3.32, 4.61, 29.72], [1.35, 4.99, 27.34], [2.65, 6.5, 25.65], [1.4, 4.99, 23.88], [3.56, 4.65, 21.54], [-0.63, 5.36, 31.2], [0.03, 3.47, 29.72], [-1.94, 3.85, 27.34], [-0.61, 5.36, 25.61], [-1.97, 3.87, 23.88], [0.04, 3.42, 21.56], [2.0, 3.09, 31.2], [2.66, 1.19, 29.72], [0.69, 1.57, 27.34], [1.99, 3.09, 25.61], [0.68, 1.53, 23.89], [2.83, 1.28, 21.54], [5.29, 4.22, 31.2], [5.95, 2.33, 29.72], [3.98, 2.71, 27.34], [5.31, 4.22, 25.65], [4.0, 2.71, 23.94], [5.93, 2.15, 21.53], [7.92, 1.95, 31.2], [8.58, 0.05, 29.72], [6.61, 0.43, 27.34], [7.92, 1.97, 25.61], [6.6, 0.41, 23.95], [3.9, 7.84, 21.55], [-3.26, 7.64, 31.2], [-2.6, 5.74, 29.72], [4.63, 6.12, 27.34], [-3.25, 7.66, 25.65], [4.64, 6.12, 23.99], [-2.73, 5.9, 21.54], [4.63, 0.81, 31.2], [0.69, 6.88, 29.72], [-1.28, 7.26, 27.34], [4.63, 0.81, 25.65], [-1.3, 7.28, 23.95], [0.51, 7.0, 21.54]], "largest_force_eV_per_A": 0.076}, "run_times": ["structure search with the learned potential PET-MAD and D3 (114 atoms): 154 s on 16 vCPUs (AMD EPYC).", "r²SCAN+rVV10 relaxation of a slab in our DFT code, 5 runs (42 to 114 atoms): 23 to 246 s each on 16 vCPUs (AMD EPYC, Intel Xeon).", "r²SCAN+rVV10 single point of a slab in our DFT code, 5 runs (42 to 114 atoms): 30 to 230 s each on 16 vCPUs (AMD EPYC, Intel Xeon)."]}